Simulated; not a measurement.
{"title": "H• breaking the Si–Si back bond of (*Si)₂(*SiH)SiH, on Si(100)-(2×1), with one H on each dimer atom (doped with As)", "sort": "a radical's attack on a back bond", "process": "chemical etching, by neutral molecules or atoms in a vacuum, with no ions, light or solvent", "equation": "(*Si)₂(*SiH)SiH + H(g) → (*Si)(*SiH)SiH₂ + *Si", "notation": "A star marks an atom that is bound to the rest of the solid, a dot a dangling bond, and (g) one molecule or atom in the gas.", "surface": "Si(100)-(2×1), with one H on each dimer atom. As took the place of one Si atom below the surface, two bonds from the reacting atom. The cell is neutral.", "molecules": ["H, hydrogen atom"], "series": [{"series": "A radical breaks one of a surface atom's bonds (the etchant: H; the surface: Si(100)-(2×1), with one H on each dimer atom; the site: 1; the atom's end groups: H; the atom's bonds to the solid: 3; the atom that the radical attacks: the reacting one; the dopant: As; the kind of bond: one to the solid)", "what_changes": "the bond", "here": "to *Si (a back bond)"}, {"series": "A radical breaks one of a surface atom's bonds (the etchant: H; the surface: Si(100)-(2×1), with one H on each dimer atom; the site: 1; the bond: to *Si (a back bond); the atom's end groups: H; the atom's bonds to the solid: 3; the atom that the radical attacks: the reacting one)", "what_changes": "the dopant", "here": "As"}], "method": {"slab": "The slab was cut from the bulk crystal, with 7 atomic layers and an H-capped back. The lowest 2 layers and their H are held. For this record DFT relaxed all but the 32 held atoms of the slab's 80 (Si₅₅AsH₂₄), in a periodic cell of 10.87 by 10.87 Å at 90° (1.18 nm²) that is 25 Å high. The cell's sides and the held atoms' places were set beforehand, with our DFT code, another plane-wave PAW code.", "dft": "Plane-wave PAW DFT in VASP 6.6.1, with a cutoff of 500 eV, a 2×2 mesh of k-points shifted from Γ by 0.5 and 0.5 of a step, Gaussian smearing of 0.01 eV and a dipole correction. Each gas is one molecule in a box, at the same cutoff. The PAW datasets are VASP's As_GW, H_GW and Si, whose projectors are applied in real space on slabs. Structures were converged on r²SCAN+rVV10's own forces, to 0.03 eV/Å unless a doubt says otherwise, by our optimiser, in which a learned potential only chooses the next point. Each energy is then a single point from a fresh start, with its total moment held at a whole number. Where a closed shell on a slab had orbitals that polarise easily, or a narrow gap, a start with opposed moments was tried too, and a triplet if that won, if the gap was narrow or, in r²SCAN+rVV10, if one atom had filled and empty levels close together. A molecule with a small gap was tried at other total moments. Other methods began from r²SCAN+rVV10's moments, and on a slab kept an open shell's total. The lowest state is given, and that search can miss a lower one. The values in HSE06-D3(BJ), rev-vdW-DF2 and RPBE are such single points on r²SCAN+rVV10's structures, and not those methods' own minima or saddles. RPBE has no dispersion term, so can put a state that dispersion binds, as it does a large adsorbed molecule, far too high. Short launches in RPBE start each run, seed its spins, and print the charges of r²SCAN+rVV10's orbitals, which they then hold still. Their energies and forces, of which VASP can warn, aren't used. HSE06's exact exchange is on VASP's coarser grid (PRECFOCK = Fast), which by an estimate puts about 1% of such cases off by 0.02 to 0.05 eV, or over 10% of a small value.", "search": "Paths were searched with the potential PET-MAD (PET-MAD-S 1.6, learned from r²SCAN without spin), with D3(BJ) added. From 2 choices of reacting atoms it relaxed 80 poses with the bonds half made, tried to climb from 4 of them to saddles, and drove the bonds from 26 other starts, and found 1 path. One of the lowest paths was then tried in DFT. A lower path, or another reaction altogether, may exist. Any barrier between the gas and the path's start wasn't searched for in DFT. Beside those counts, a second search from 25 new starts, with another learned potential, offered DFT no further path. Paths that begin after some other reaction were refused. The lowest product was also sought by a second search, from new starts.", "zero_point_terms": "They are harmonic, from the vibrations of 11 atoms at and around the reacting bonds, with all the others held. DFT's are from central differences of 0.03 Å, which soften the turning of an X–H, so that a free H₂'s or HF's reads up to about 200i cm⁻¹. "}, "known_errors": ["For five abstractions of H from silanes and germane by H or Br atoms in the gas, whose measured activation energies are 0.03 to 0.22 eV, r²SCAN+rVV10 and HSE06-D3(BJ) gave no barrier, and CCSD(T) on r²SCAN+rVV10's paths was 67% too low, so all missed our mark. The highest step of one atom's removal didn't predict the measured activation energies of eight whole etches of Si and SiO₂, and missed our mark. Three of those, all by halogens or their atoms, had a stage for which no path to a stable product was found, and the other five were off by 0.8 eV on average (about 80%). These checks, and any counts of repeated searches, are from calculations in our DFT code, another code. The quickest 26 of 28 steps that were searched afresh in both codes had the same sort of outcome, though in one a search found only a part of the path. Their r²SCAN+rVV10 barriers and other energies differed by a mean 0.018 eV (under 2%), and by at most 0.05 eV but for two reaction energies (0.13 and 0.28 eV), whose searches probably found different products. The other 2 weren't compared.", "In a random 44 steps with a whole barrier, a harder search from another seed moved that by a mean 0.04 eV (3%), and lowered no highest saddle by over 0.05 eV, but in two it found only a barrier 0.3 or 0.5 eV (5 or 48%) higher. Of eight with a partial or stray path, it lowered one by 1.05 eV (75% of those barriers' mean). Of 11 with no barrier, it gave a saddle in one. ", "Energies are electronic ones, extrapolated to no smearing, with no zero-point, thermal or entropy terms and no spin–orbit coupling. They hold for this slab and coverage, and the slab's size wasn't varied for this case.", "One dopant atom in so small a slab is very heavy doping (about 2% of its Si atoms), with no depletion layer. Where its carrier leaves the band for the reacting site, the k-mesh is coarse: in our DFT code a finer one lowered two such barriers on B-doped Si by 0.09 eV (6%). "], "doubts": ["Semilocal DFT spreads an unpaired electron too widely, which usually lowers a radical's barriers, and can remove them.", "This is the flat monohydride, whereas a wafer that was last cleaned in HF is rougher and richer in H.", "Some of these results are doubtful; see the notes after them."], "reacting_bonds": {"mechanism_searched": "The radical binds to the reacting Si atom, and the bond parts. An attack on the bond's other atom is another step.", "site_and_mechanism": "directly", "bonds_to_form": ["Si49–H81"], "bonds_to_break": ["Si49–Si41"]}, "outcome": "No barrier was found along this path. DFT followed it downhill to the reacted state. It starts 0.07 eV below the reactants apart, with the gas's nearest atom 2.4 Å from one of the surface's.", "values": [{"quantity": "barrier from the path's start to its end", "definition": "No saddle was found, in r²SCAN+rVV10. The other methods didn't test that.", "eV": {"r²SCAN+rVV10": 0.0}}, {"quantity": "reaction energy", "definition": "The energy of the path's end less that of the reactants apart. It's negative where the step releases energy. The product is the minimum in which this path ends, and may not be the lowest.", "eV": {"r²SCAN+rVV10": -1.77, "HSE06-D3(BJ)": -1.8, "rev-vdW-DF2": -1.93, "RPBE": -1.75}, "agreement": "The slab's 3 methods with dispersion agree on the sign, and span 0.16 eV, or 9% of r²SCAN+rVV10's value. RPBE, without dispersion, has the same sign as r²SCAN+rVV10.", "zero_point_term_to_add_eV": {"r²SCAN+rVV10": 0.19}}], "notes": ["A separate search over sites and conformers found no product of this equation alone that lies more than 0.05 eV below this path's.", "HSE06-D3(BJ)'s values, and any that build on them, are less sure for the surface before the step, where r²SCAN+rVV10's gap is under 0.3 eV, since exact exchange on so few k-points can open a false gap."], "states": {"about": "All of these are r²SCAN+rVV10's, unless a key names another method. An atom's number is its place in the cell, and a bonded neighbour is any atom within about 1.3 times the sum of the covalent radii, which at a saddle can be a mere contact. Energies count from the surface before the step, with any arriving gas far away. Stiff vibrations are the harmonic ones above 1300 cm⁻¹, of the atoms around the reacting bonds alone. An atom's moment is that within its Voronoi cell. A slab's gap and edges are those of the whole thin slab at its k-points, surface states and underside included, so they aren't the material's own. Those points omit Γ, so they can overstate even the slab's gap, and serve only to compare states. The dipole is the whole cell's, and is positive where its positive end is on top. Bader's charges are left out where their basins were doubtful, and on a slab with covalent bonds between like atoms, where their signs can mislead. Hirshfeld's are on another scale, and are usually several times smaller. ", "in_order": [{"state": "the surface before the step", "is": "a minimum", "lengths_Å": {"Si49–Si41": 2.35}, "stiff_vibrations_per_cm": [2152, 2156, 2160], "bonded_neighbours_Å": {"Si41": "Si50 2.35, Si49 2.35, Si34 2.37, As37 2.40", "Si49": "H73 1.49, Si48 2.34, Si41 2.35, Si52 2.40"}, "hirshfeld_charges_e": {"Si41": 0.03, "Si49": 0.07}, "moments_muB": {"cell": 1.0}, "gap_eV": {"r²SCAN+rVV10": 0.0, "HSE06-D3(BJ)": 0.0}, "dipole_e_Å": 0.07}, {"state": "the arriving gas", "is": "an atom of H", "bonded_neighbours_Å": {"H81": "none"}, "hirshfeld_charges_e": {"H81": 0.0}, "moments_muB": {"molecule": 1.0, "H81": 1.0}}, {"state": "the path's start", "is": "no minimum, but the point from which DFT's free relaxation began, as the potential's search placed it", "energy_eV": -0.07, "lengths_Å": {"Si49–H81": 3.35, "Si49–Si41": 2.35}}, {"state": "the path's end", "is": "a minimum", "energy_eV": -1.77, "lengths_Å": {"Si49–H81": 1.53, "Si49–Si41": 2.96}, "stiff_vibrations_per_cm": [1951, 2146, 2151, 2175], "bonded_neighbours_Å": {"Si41": "Si50 2.37, Si34 2.38, As37 2.41", "Si49": "H73 1.49, H81 1.53, Si48 2.37, Si52 2.38", "H81": "Si49 1.53"}, "hirshfeld_charges_e": {"Si41": -0.03, "Si49": 0.1, "H81": -0.1}, "gap_eV": {"r²SCAN+rVV10": 1.0, "HSE06-D3(BJ)": 1.4}, "dipole_e_Å": -0.15}]}, "structures": {"about": "Positions in Å of the reacting groups and the atoms that hold them, with the vacuum along +z. The minima and saddles are r²SCAN+rVV10's. The slab is periodic in its plane, so two bonded atoms may be printed a cell apart.", "the path's start": "Si34 2.71 8.17 12.45; As37 5.44 5.43 12.16; Si41 4.13 6.74 13.70; Si48 1.43 3.99 13.70; Si49 3.22 4.92 14.88; Si50 5.95 7.65 14.88; Si52 4.92 3.22 14.89; H73 2.88 5.35 16.27; H81 2.52 3.58 17.87", "the path's end": "Si34 2.77 8.14 12.47; As37 5.38 5.47 12.23; Si41 3.97 6.60 13.83; Si48 1.43 3.98 13.83; Si49 3.04 4.36 15.53; Si50 5.84 7.62 14.87; Si52 5.00 3.13 14.99; H73 3.08 5.53 16.45; H81 2.55 3.26 16.47"}, "notes_on_the_results": {"doubts": ["In the surface before the step the slab has no gap over its k-points, as where a carrier spreads through it, so its total moment is only the one that was imposed. "]}, "run_times": ["r²SCAN+rVV10 relaxation in VASP, with the learned potential PET-MAD choosing the steps (80 atoms): 327 s on 16 vCPUs (AMD EPYC).", "r²SCAN+rVV10 single point in VASP, after a rough start in RPBE, 6 runs (80 to 81 atoms): 438 to 2,442 s each on 32 vCPUs (AMD EPYC, Intel Xeon).", "search for the step's paths with the learned potential PET-MAD and D3(BJ) (81 atoms): 3,206 s on 16 vCPUs (AMD EPYC).", "starts for a second search with the learned potential PET-MAD and D3(BJ) (81 atoms): 114 s on 8 vCPUs (AMD EPYC).", "searches for saddles and their ends with a learned potential, and not DFT (81 atoms): 28 s on one shared H100.", "r²SCAN+rVV10 relaxation in VASP, with the learned potential PET-MAD choosing the steps, 3 runs (80 to 81 atoms): 647 to 1,203 s each on 32 vCPUs (AMD EPYC, Intel Xeon).", "r²SCAN+rVV10 relaxation of a molecule in VASP, with the learned potential PET-MAD choosing the steps (1 atoms): 103 s on 8 vCPUs (AMD EPYC).", "r²SCAN+rVV10 single point of a molecule in VASP, after a rough start in RPBE (1 atoms): 146 s on 8 vCPUs (AMD EPYC).", "r²SCAN+rVV10 search for saddles and their ends in VASP, with the learned potential PET-MAD choosing the steps (81 atoms): 9,059 s on 32 vCPUs (AMD EPYC).", "search for the lowest product with the learned potential PET-MAD and D3(BJ) (81 atoms): 118 s on 16 vCPUs (Intel Xeon).", "first guesses at the step's saddles with the learned potential PET-MAD and D3(BJ) (81 atoms): 107 s on 16 vCPUs (AMD EPYC).", "relaxations with a learned potential, and not DFT (81 atoms): 17 s on one shared H100.", "checks of the proposed structures with the learned potential PET-MAD and D3(BJ) (81 atoms): 17 s on 8 vCPUs (AMD EPYC).", "rev-vdW-DF2 single point of a molecule in VASP, after a rough start in RPBE (1 atoms): 72 s on 8 vCPUs (AMD EPYC).", "RPBE single point of a molecule in VASP, after a rough start in RPBE (1 atoms): 32 s on 8 vCPUs (Intel Xeon).", "HSE06-D3(BJ) single point of a molecule in VASP, after a rough start in RPBE (1 atoms): 55 s on 8 vCPUs (AMD EPYC).", "rev-vdW-DF2 single point in VASP, after a rough start in RPBE, 2 runs (80 to 81 atoms): 262 to 741 s each on 16 vCPUs (AMD EPYC, Intel Xeon).", "RPBE single point in VASP, after a rough start in RPBE, 2 runs (80 to 81 atoms): 178 to 679 s each on 16 vCPUs (AMD EPYC).", "HSE06-D3(BJ) single point in VASP, after a rough start in RPBE, 2 runs (80 to 81 atoms): 718 to 887 s each on 32 vCPUs (AMD EPYC).", "r²SCAN+rVV10 force constants by finite differences in VASP, 2 runs (80 to 81 atoms): 3,317 to 6,363 s each on 32 vCPUs (AMD EPYC, Intel Xeon).", "r²SCAN+rVV10 force constants by finite differences in VASP (1 atoms): 307 s on 8 vCPUs (AMD EPYC)."]}